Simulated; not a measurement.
{"formula": "Ba2MgIr2Ga", "space_group": "Ibam", "property": "orbital make-up of the electronic states", "method": {"name": "r²SCAN, with Löwdin's projections of the states", "program": "our DFT code", "known_error": "In our tests on 61 crystals, our DFT code and VASP agreed within 0.05 eV on a centre and 1 point on a share nine times in ten, but another choice of orbitals often changes a share by 10 to 60% of itself, and typically moves a centre by 0.1 eV, or by 0.3 for an early metal's d and 0.7 for a metal's p."}, "notes": ["Our DFT code projects the states on free atoms' orbitals, made orthogonal by Löwdin's method, and our own script averages over energy, so counts and shares are approximate.", "A shell's centre is the mean energy of the middle 80% of its filled states, over all its element's atoms, and its marks are the means around their 10% and 90% points. Its count includes its share of the bonds, so a formally empty shell has one too.", "Energies are from the Fermi level, and states are counted down to −12 eV, or −17 for Ba 5p, Ga 4s and Ga 4p. A shell may have gaps between its marks, so its centre is a mean and needn't be a level. Weight in a distant band can pull a mark far out, and the centre too.", "Densities of states are of both spins, and are converged to about 5%, except beside narrow peaks and in dips. Those at the Fermi level are averaged over about 0.1 eV, so beside a steep edge they take in its tail.", "The rest of the states lies in shells that aren't named, such as most elements' outer s, or in no orbital, as between the atoms. Most metals' empty p shells aren't projected on, so their neighbours' counts and shares take in part of that weight.", "The empty d shell of Ba is projected on for the shares, and not for the counts.", "The d shell of Ba is wide enough to take in part of the neighbours' states, so its weight at the Fermi level can be too high.", "These states are calculated without spin–orbit coupling, which would split Ba 5p and Ir 5d."], "values": {"filled_shells": {"Ba 5p": {"electrons_per_atom": 5.9, "centre_eV": -13.64, "lower_mark_eV": -14.0, "upper_mark_eV": -13.4}, "Ir 5d": {"electrons_per_atom": 8.6, "centre_eV": -1.89, "lower_mark_eV": -3.1, "upper_mark_eV": -1.2}, "Ga 4s": {"electrons_per_atom": 1.4, "centre_eV": -6.44, "lower_mark_eV": -8.2, "upper_mark_eV": -1.3}, "Ga 4p": {"electrons_per_atom": 2.2, "centre_eV": -3.58, "lower_mark_eV": -7.3, "upper_mark_eV": -1.4}}, "states_at_the_fermi_level_per_eV_per_atom": 0.35, "mean_states_per_eV_per_atom_in_ranges_from_the_fermi_level": {"−1.5 to 0 eV": 0.78, "−0.3 to 0 eV": 0.47, "0 to 0.3 eV": 0.36, "0 to 1.5 eV": 0.59}, "shares_at_the_fermi_level_percent": {"Ba 5d": 31, "Ir 5d": 28, "Ga 4p": 9, "Ga 4s": 3, "the rest": 30}, "states_at_the_fermi_level_per_eV_per_atom_of_its_element": {"Ba 5d": 0.32, "Ir 5d": 0.29, "Ga 4s": 0.055, "Ga 4p": 0.19}}, "structure": {"cell": {"a": 6.121, "b": 15.912, "c": 6.226}, "sites": [["Ba", "8j", 0.2478, 0.3318, 0], ["Mg", "4a", 0, 0, 0.25], ["Ir", "8j", 0.228, 0.5906, 0], ["Ga", "4b", 0.5, 0, 0.25]], "relaxed_in": "r²SCAN", "starting_structure": "a calculated one from the Alexandria database"}, "ground_state": {"method": "r²SCAN", "program": "our DFT code", "energy_above_hull_meV_per_atom": 66, "magnetic_order": "none"}, "notes_on_the_results": {"notes": ["Within 1.5 eV of the Fermi level the density of states, per eV and atom and averaged over about 0.1 eV, is highest (3.78) at the lower end of that range. Within 1.5 eV of the Fermi level it is lowest (0.11) at −1.15 eV."]}, "run_times": {"this_property": ["Our DFT code, r²SCAN single point with density of states, 2 runs (12 atoms, 6×6×6 k-mesh, 12×12×12 k-mesh for the density of states): 35 to 48 s each on 16 vCPUs (AMD EPYC).", "Of these, the runs added for the analysis of the shells (methods run: r²SCAN) used 13 vCPU-minutes.", "Of these, the runs added for the analysis of the Fermi level (methods run: r²SCAN) used 9.3 vCPU-minutes.", "A calculation may also rest on runs that weren't added for it."]}}